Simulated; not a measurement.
{"formula": "CdSb2O6", "space_group": "P-31m", "property": "Seebeck coefficient against doping and temperature", "of": {"carriers": "electrons"}, "method": {"name": "Boltzmann equation at a constant relaxation time, on HSE06's bands with spin–orbit coupling, as our own script fitted them to its levels and r²SCAN's", "program": "The DFT code and BoltzTraP2 26.3.1", "known_error": "In our only tests with gaps over 1 eV in r²SCAN, on three oxides and TiCoSb, whose gaps reach 2.2 eV, it fell short of all 14 measured coefficients, typically by a third."}, "notes": ["BoltzTraP2 interpolated the bands from 193 k-points that symmetry leaves distinct, and misses further points near the edges by about 3 meV.", "Each mass is that of one parabolic band with as many electrons and the same conductivity or Seebeck coefficient.", "The values without an axis are for grains of all orientations side by side.", "While one sign of carrier conducts, the coefficient depends on how the relaxation time changes with energy, and not on its length. The second set of values has scattering in proportion to the density of states, which in doped crystals missed measurements by more, nearly always falling short, and sometimes had the wrong sign.", "The highest power factor is sought among the dopings of 10¹⁷ to 10²¹ per cm³ that give the coefficient the carriers' own sign, and leave the Fermi level within 0.5 eV of the gap.", "Doping only moves the Fermi level in the static crystal's bands, which is crude at 10²¹ per cm³. Phonon drag and polarons are left out, and whether the crystal can be so doped or so heated isn't calculated.", "The remaining notes are on the crystal's structure and ground state.", "The gap of an oxide of Zn, Cd, In or tetravalent Sn in r²SCAN is often half the real one."], "caution": "Some of these results are doubtful; see the notes after them.", "values": {"net_doping_per_cm3": [1e+18, 1e+19, 1e+20, 1e+21], "seebeck_coefficient_microvolt_per_K": {"300 K": [-328, -147, -39, null], "600 K": [-418, -226, -76, null], "900 K": [-471, -276, -109, null]}, "seebeck_coefficient_with_scattering_by_density_of_states_microvolt_per_K": {"300 K": [-280, -111, -23, null], "600 K": [-369, -182, -47, null], "900 K": [-421, -228, -71, null]}, "seebeck_coefficient_by_axis_microvolt_per_K": {"a": {"300 K": [-329, -148, -39, null], "600 K": [-418, -226, -77, null], "900 K": [-472, -277, -109, null]}, "c": {"300 K": [-328, -147, -39, null], "600 K": [-417, -225, -76, null], "900 K": [-470, -275, -108, null]}}, "conductivity_over_relaxation_time_1e18_per_ohm_m_s": {"300 K": [0.1, 1.0, 9.3, null], "600 K": [0.099, 0.98, 9.2, null], "900 K": [0.096, 0.95, 9.0, null]}, "conductivity_over_relaxation_time_by_axis_1e18_per_ohm_m_s": {"a": {"300 K": [0.11, 1.1, 10, null], "600 K": [0.11, 1.0, 9.8, null], "900 K": [0.1, 1.0, 9.7, null]}, "c": {"300 K": [0.088, 0.86, 7.9, null], "600 K": [0.085, 0.84, 7.8, null], "900 K": [0.082, 0.82, 7.7, null]}}, "fermi_level_above_the_conduction_band_bottom_eV": {"300 K": [-0.03, 0.05, 0.27, null], "600 K": [-0.12, 0.01, 0.26, null], "900 K": [-0.23, -0.04, 0.25, null]}, "conductivity_mass_in_electron_masses": {"300 K": [0.28, 0.28, 0.3, null], "600 K": [0.29, 0.29, 0.31, null], "900 K": [0.29, 0.3, 0.31, null]}, "seebeck_mass_in_electron_masses": {"300 K": [0.28, 0.28, 0.28, null], "600 K": [0.28, 0.28, 0.29, null], "900 K": [0.28, 0.28, 0.29, null]}, "highest_power_factor_over_relaxation_time_1e10_W_per_m_K2_s": {"300 K": 2.2, "600 K": 6.1, "900 K": 11}, "doping_at_that_power_factor_per_cm3": {"300 K": 1e+19, "600 K": 4e+19, "900 K": 7e+19}, "seebeck_coefficient_at_that_power_factor_microvolt_per_K": {"300 K": -130, "600 K": -131, "900 K": -135}, "gap_of_these_bands_eV": 3.5}, "structure": {"cell": {"a": 5.26, "c": 4.827}, "sites": [["Cd", "1a", 0, 0, 0], ["Sb", "2d", "1/3", "2/3", 0.5], ["O", "6k", 0.3657, 0, 0.2764]], "relaxed_in": "r²SCAN", "starting_structure": "a calculated one from the Materials Project"}, "ground_state": {"method": "r²SCAN", "program": "dft", "energy_above_hull_meV_per_atom": 0, "magnetic_order": "none"}, "notes_on_the_results": {"notes": ["The bands are r²SCAN's, corrected by a fit to HSE06's own levels at 55 k-points. Near the edges the fit misses a point that is left out of it by about 18 meV, on average.", "The bands have a gap of 3.50 eV, against a gap of 2.43 eV in r²SCAN with spin–orbit coupling.", "Within 0.3 eV of their bottom, the conduction bands have minima at Γ (one valley). Near the valence band's top the fit misses one of HSE06's own levels by 46 meV.", "A null Seebeck coefficient at one doping is where the Fermi level would lie over 0.5 eV beyond the gap, which wasn't calculated."]}, "run_times": {"this_property": ["r²SCAN+SOC single point with band energies, 4 runs (9 atoms, 96 k-points): from 8 s (bands at 52 k-points) to 13 s (bands at 138 k-points) on 16 vCPUs (AMD EPYC), summing to 37 s.", "r²SCAN+SOC single point with band energies, 2 runs (9 atoms, 96 k-points): 9 s (bands at 6 k-points) and 11 s (bands at 13 k-points) on 4 vCPUs.", "Gaussian-process model of a hybrid's correction to the bands, 4 runs: 1 to 2 s each on 4 vCPUs (AMD EPYC), summing to 6 s.", "HSE06+SOC single point with band energies, 3 runs (9 atoms, 4×4×4 k-mesh, light settings): from 63 s (bands at 12 k-points) to 95 s (bands at 18 k-points) on 16 vCPUs (AMD EPYC), summing to 3.7 min.", "BoltzTraP2, band interpolation and Boltzmann transport (9 atoms, 10 bands, 193 irreducible k-points): 9 s on 4 vCPUs (AMD EPYC).", "BoltzTraP2, band interpolation and search for valleys (9 atoms, 10 bands, 193 irreducible k-points): 4 s on 4 vCPUs (AMD EPYC).", "Together these used 72 vCPU-minutes."]}}